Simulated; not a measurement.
{"formula": "Sr3MgOs2O9", "space_group": "P-3m1", "property": "relaxed structure and formation energy", "method": {"name": "r²SCAN", "program": "dft", "known_error": "On oxides and halides in our tests, it missed measured formation enthalpies by 0.07 eV per atom and volumes by 1% on average. Its competing phases and elements may have used any of our builds. Put on one zero, their energies agreed within 0.13 meV per atom in nine of ten, but about one magnetic run in fifty ended in another state."}, "notes": ["A learned potential took the relaxation's first steps, and DFT finished it. No distortion of lower symmetry was looked for, except any that an order of spins or orbitals brings, so the crystal may be unstable against one.", "The values with spin–orbit coupling rest on a further run, with no atom moved and the spins started along c. All the others leave it out.", "The hull is built from a list of measured and predicted phases of these elements, in the same method. Most of those were relaxed by a learned potential and then loosely by DFT, which in a few left the potential's cell as it was.", "In our tests the cohesive energies of 22 transition metals missed by 0.4 eV per atom on average, and a compound carries its elements' errors in proportion.", "A label such as Sr1 counts that element's sites, in the structure's order.", "The formation energy is relative to fcc Sr (ferromagnetic in r²SCAN, unlike the real metal; the moments lower that metal by about 8 meV per Sr atom), hcp Mg, hcp Os and O₂ molecules.", "Our list of phases has no other structure of this formula, so none was compared.", "With spin–orbit coupling a gap in r²SCAN is usually too narrow, so it needn't be nearer the real one than the gap without.", "The magnetic orders were compared without spin–orbit coupling, which is strong on Os, and can change which is lowest.", "r²SCAN can choose the wrong magnetic order, or give one to a crystal that really has none."], "caution": "Some of these results are doubtful; see the notes after them.", "values": {"formation_energy_eV_per_atom": -2.355, "energy_above_hull_meV_per_atom": 0, "cohesive_energy_eV_per_atom": 5.62, "band_gap_eV": 1.17, "gap_is_direct": false, "least_direct_gap_eV": 1.24, "density_g_per_cm3": 7.3, "volume_Å3_per_atom": 12.3, "magnetic_order": "antiferromagnetic", "kind_of_order_is_decided_in_this_method": true, "net_moment_μB_per_formula_unit": 0.0, "formation_energy_with_spin_orbit_eV_per_atom": -2.357, "band_gap_with_spin_orbit_eV": 1.01, "dimensions_of_bonding": 3, "is_polar": false, "nearest_neighbours_Å": {"Os–O": 1.91, "Mg–O": 2.03, "Sr–O": 2.73}, "neighbours": {"Sr1": "12 O (6 at 2.78 and 6 at 2.79 Å) [SrO₁₂ cuboctahedron]", "Sr2": "12 O (3 at 2.73, 6 at 2.79 and 3 at 2.86 Å) [SrO₁₂ cuboctahedron]", "Mg": "6 O at 2.03 Å [MgO₆ octahedron]", "Os": "6 O (3 at 1.91 and 3 at 1.98 Å) [OsO₆ octahedron]", "O1": "2 Os at 1.98 Å (180° apart) and 4 Sr (2 at 2.79 and 2 at 2.86 Å)", "O2": "1 Os at 1.91 Å, 1 Mg at 2.03 Å and 4 Sr (1 at 2.73, 1 at 2.78 and 2 at 2.79 Å)"}, "shortest_distances_of_other_pairs_Å": {"Sr–Os": 3.33, "Sr–Mg": 3.39, "Sr–Sr": 3.86, "Mg–Os": 3.94, "Os–Os": 3.96}, "lowest_mixture_of_other_formulas": [{"formula": "Sr2MgOsO6", "space_group": "I4/m", "share_of_atoms": 0.667, "formation_energy_eV_per_atom": -2.472, "structure_is_from": "the Materials Project"}, {"formula": "Sr2Os2O7", "space_group": "Imma", "share_of_atoms": 0.183, "formation_energy_eV_per_atom": -1.987, "structure_is_by_analogy": true}, {"formula": "Sr2OsO5", "space_group": "C2/m", "share_of_atoms": 0.133, "formation_energy_eV_per_atom": -2.281, "structure_is_from": "our own calculations"}, {"formula": "Os", "share_of_atoms": 0.017}], "energy_above_that_mixture_meV_per_atom": -39}, "structure": {"cell": {"a": 5.582, "c": 6.839}, "sites": [["Sr", "1a", 0, 0, 0], ["Sr", "2d", "1/3", "2/3", 0.345], ["Mg", "1b", 0, 0, 0.5], ["Os", "2d", "1/3", "2/3", 0.8322], ["O", "3e", 0.5, 0, 0], ["O", "6i", 0.1712, 0.8288, 0.6726]], "relaxed_in": "r²SCAN", "before_relaxation": {"source": "a calculated one from the Alexandria database", "space_group": "P-3m1", "cell": {"a": 5.63, "c": 6.888}, "sites": [["Sr", "1a", 0, 0, 0], ["Sr", "2d", "1/3", "2/3", 0.3534], ["Mg", "1b", 0, 0, 0.5], ["Os", "2d", "1/3", "2/3", 0.8394], ["O", "3e", 0.5, 0, 0], ["O", "6i", 0.1716, 0.8284, 0.6735]]}}, "notes_on_the_results": {"notes": ["Through its 12 O, Sr1 shares faces with 6 Sr, 2 Mg and 6 Os, and corners with 12 Sr. Through its 12 O, Sr2 shares faces with 6 Sr, 3 Mg and 5 Os, and corners with 12 Sr. Through its 6 O, Mg shares faces with 8 Sr, and corners with 6 Os. Through its 6 O, Os shares faces with 8 Sr, and corners with 3 Mg and 3 Os (Os–O–Os 180°).", "The relaxed crystal is itself among the listed phases, one from Alexandria.", "The band gap is indirect, from L to M. The least direct gap lies at M.", "Without a U, the gap in r²SCAN of a compound with moments on an open d shell can be several times too narrow."]}, "run_times": {"relaxation_and_ground_state": ["The learned potential PET-MAD, first guess at the structure, which DFT may not use (15 atoms): 19 s on 4 vCPUs (AMD EPYC).", "r²SCAN single point, 10 runs (15 atoms): from 10 s (135 k-points, light settings) to 26 s (135 k-points, spin-polarised, light settings) on 4 vCPUs (Intel Xeon), summing to 2.7 min.", "r²SCAN single point, 10 runs (spin-polarised): from 14 s (15 atoms, 288 k-points) to 51 s (30 atoms, 72 k-points, light settings) on 16 vCPUs (Intel Xeon), summing to 3.6 min.", "r²SCAN relaxation, 9 runs (spin-polarised): from 12 s (15 atoms, 288 k-points, 6 steps) to 2.2 min (30 atoms, 120 k-points, 7 steps) on 16 vCPUs, summing to 5.1 min.", "r²SCAN single point with band energies, 2 runs (15 atoms, 288 k-points, spin-polarised): 14 s (bands at 13 k-points) and 31 s (bands at 38 k-points) on 16 vCPUs (Intel Xeon).", "r²SCAN single point with band energies (15 atoms, 36 k-points, bands at 9 k-points, spin-polarised): 22 s on 4 vCPUs (Intel Xeon).", "r²SCAN+SOC single point with band energies, 2 runs (15 atoms, 36 k-points): 17 s (bands at 9 k-points) and 27 s (with a search for the band edges over many further k-points) on 16 vCPUs (Intel Xeon).", "Together these used 2.9 vCPU-hours."]}}